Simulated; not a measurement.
{"material": "amorphous Ge₃₀As₂₁Te₂₇S₂₂", "family": "selector and phase-change alloys", "design": {"base": "Ge", "second": "Te", "second_percent": 27, "third": "As", "third_percent": 21, "fourth": "S", "fourth_percent": 22}, "nominal_atomic_percent": {"As": 21.0, "Ge": 30.0, "S": 22.0, "Te": 27.0}, "method": "One cell of this glass, which learned potentials quenched from the melt and DFT then relaxed. One cell's values scatter about the glass's. The melts were cooled under a load, which was chosen to bring six trial glasses near their measured densities. So fast a quench leaves more disorder than a real glass has, and the composition may really crystallise or unmix. VASP then calculated the cells in r²SCAN+rVV10 at one k-point, without spin. A cell counts as relaxed if no force is over 0.15 eV/Å. A learned potential proposes how the ions follow a strain or a field, and directions in which it slides are pinned. That can leave one cell's modulus a fifth too high. The moduli are Voigt's averages, an upper bound. Neighbours are counted within 0.4 Å of the sum of their covalent radii but not across four-membered rings, and their means are over the atoms. The mean bond length averages each kind of bond's median. The formation energy is from the elements' crystals and molecules, whose runs had their own cutoff and k-meshes, with no correction. The electrons' responses are plain r²SCAN's. The spectrum is of independent electrons on a finer mesh, with the empty bands raised by HSE06's shift. Tauc's line is fitted where α is 100,000 to 400,000 per cm. The index is at 1550 nm, from that spectrum alone. The index leaves out the defects' absorption, below the Tauc gap or under 0.25 eV in r²SCAN. A nearly gapless cell's index can be a fifth from the others'.", "check_against_measurements": {"summary": "Against measurements on chalcogenide films and glasses, this method's mean error, and its root-mean-square error in a change, were: density 3% low and 4% (32 cases, and 1 with no value); Young's modulus 14% low and 20% (32 cases); index 7% high and 11% (18 cases); dielectric constant κ 4% high and 24% (8 cases, and 2 with no value); Tauc gap 22% low and 29% (27 cases). Over amorphous materials of all sorts, they were 1% high and 2% for 50 bond lengths, and 1% high and 13% for 53 coordination numbers. Between like materials the Tauc gap did no better than predicting no change. There were too few cases to judge dielectric constant κ. No formation energy or thermal conductivity was compared.", "properties": {"density": {"bar": "met", "least_change_taken_as_resolved": "10%"}, "Young's modulus": {"bar": "missed, with an error in a change of 20%, against a bar of 13% and 44% for predicting no change", "least_change_taken_as_resolved": "22%"}, "refractive index": {"bar": "missed, with an error in a change of 11%, against a bar of 3.5% and 22% for predicting no change", "least_change_taken_as_resolved": "13%"}, "mean bond length": {"bar": "missed, with an error in a change of 2.7% among films, against a bar of 2% and 22% for predicting no change", "least_change_taken_as_resolved": "4%"}, "mean coordination number": {"bar": "missed, with an error in a change of 13% (15% among films), against a bar of 10% and 69% for predicting no change", "least_change_taken_as_resolved": "17%"}}, "failed": {"Tauc gap, between like materials": "an error in a change of 29%, against a bar of 9% and 24% for predicting no change"}}, "atoms_in_the_cell": {"As": 22, "Ge": 31, "S": 23, "Te": 28}, "density_g_per_cm3": 4.542, "youngs_modulus_gpa": 23.97, "mean_coordination": 2.827, "mean_bond_length_angstrom": 2.484, "formation_energy_ev_per_atom": -0.042, "refractive_index": 3.439, "tauc_gap_ev": 0.864, "bulk_modulus_gpa": 17.257, "shear_modulus_gpa": 9.448, "hse06_gap_between_levels_at_gamma_ev": 1.197, "failures": ["It gave no response to a field. The electrons didn't reach self-consistency."], "structure_from_the_learned_potential": {"cubic_cell_side_angstrom": 14.38, "positions_angstrom": {"As": [[3.892, 6.244, 9.469], [2.587, 9.904, 5.078], [0.797, 2.408, 10.35], [3.404, 7.688, 5.754], [12.475, 5.991, 0.982], [12.998, 4.275, 7.658], [4.245, 2.677, 13.985], [12.297, 4.994, 5.396], [11.637, 4.112, 2.299], [13.26, 2.227, 11.917], [13.273, 14.197, 12.628], [7.759, 6.53, 9.049], [4.343, 0.395, 6.756], [2.274, 1.224, 13.946], [2.91, 11.77, 13.095], [8.006, 12.441, 0.875], [9.142, 10.925, 2.509], [0.829, 9.89, 6.895], [14.325, 6.911, 2.443], [11.489, 0.478, 14.221], [7.143, 10.806, 4.018], [2.034, 4.297, 4.77]], "Ge": [[5.307, 1.785, 3.316], [8.89, 0.822, 9.533], [9.056, 1.521, 6.117], [12.465, 13.319, 1.482], [5.328, 11.937, 12.557], [5.962, 0.218, 11.348], [9.722, 3.539, 0.839], [1.87, 0.946, 6.718], [11.72, 7.415, 5.596], [12.637, 8.376, 3.388], [0.373, 2.82, 13.791], [8.81, 6.592, 13.346], [11.563, 13.523, 11.0], [7.708, 2.703, 2.939], [13.089, 5.615, 11.253], [4.043, 8.183, 8.049], [4.834, 7.493, 11.555], [0.607, 10.945, 1.841], [0.098, 5.828, 4.637], [6.407, 8.625, 8.718], [8.44, 9.752, 5.873], [10.129, 12.79, 13.961], [5.029, 5.898, 1.942], [0.579, 5.7, 8.095], [0.941, 7.427, 6.377], [10.778, 13.103, 7.767], [9.967, 12.71, 3.974], [3.607, 13.123, 5.054], [3.923, 8.956, 1.139], [5.931, 7.21, 5.162], [2.353, 0.928, 11.517]], "S": [[7.972, 1.133, 11.516], [13.61, 10.417, 3.64], [0.297, 13.192, 1.66], [11.73, 13.966, 3.499], [8.858, 3.31, 4.809], [5.456, 14.045, 13.456], [3.047, 7.139, 2.232], [8.738, 13.158, 8.666], [5.945, 9.382, 10.758], [2.83, 10.853, 2.081], [8.09, 2.258, 8.033], [10.976, 1.177, 10.191], [8.945, 1.492, 1.478], [9.964, 12.192, 11.821], [12.256, 12.301, 9.222], [7.998, 4.642, 1.808], [4.335, 11.115, 5.803], [0.732, 6.25, 10.208], [11.595, 11.402, 0.705], [5.075, 2.134, 5.555], [5.9, 12.567, 10.459], [7.625, 10.319, 7.861], [5.579, 5.256, 4.139]], "Te": [[7.166, 10.495, 13.731], [1.982, 12.801, 10.849], [11.529, 0.926, 6.602], [9.086, 7.256, 5.606], [12.347, 8.242, 8.029], [3.465, 4.807, 12.72], [5.795, 5.167, 7.987], [14.108, 9.819, 14.043], [4.422, 1.966, 10.323], [7.843, 13.953, 4.889], [2.509, 4.059, 7.344], [12.523, 8.238, 11.569], [0.876, 1.945, 4.556], [6.38, 8.617, 2.836], [10.742, 7.899, 1.621], [2.233, 9.199, 13.008], [10.827, 11.129, 5.968], [2.26, 9.79, 9.046], [1.012, 5.346, 13.824], [13.606, 2.492, 1.749], [3.631, 3.475, 2.034], [1.056, 13.019, 5.551], [10.096, 4.269, 12.774], [9.799, 8.21, 11.411], [6.921, 5.791, 11.49], [0.21, 0.509, 8.66], [4.448, 13.788, 2.64], [11.35, 5.784, 8.981]]}}, "structure_relaxed_by_dft": {"cubic_cell_side_angstrom": 14.425, "positions_angstrom": {"As": [[3.891, 6.283, 9.445], [2.464, 9.991, 5.123], [0.788, 2.312, 10.383], [3.508, 7.853, 5.772], [12.48, 5.952, 1.001], [13.073, 4.251, 7.66], [4.261, 2.656, 14.011], [12.372, 5.041, 5.423], [11.612, 4.123, 2.374], [13.341, 2.162, 11.985], [13.294, 14.154, 12.67], [7.779, 6.602, 9.06], [4.351, 0.434, 6.752], [2.298, 1.173, 14.062], [3.042, 11.861, 13.219], [8.011, 12.468, 0.853], [9.156, 10.955, 2.499], [0.693, 9.71, 6.99], [14.353, 6.914, 2.419], [11.482, 0.482, 14.217], [7.14, 10.708, 3.976], [2.014, 4.208, 4.643]], "Ge": [[5.272, 1.878, 3.319], [8.938, 0.86, 9.528], [9.021, 1.518, 6.093], [12.42, 13.386, 1.457], [5.456, 11.926, 12.582], [6.051, 0.185, 11.38], [9.722, 3.535, 0.866], [2.038, 1.413, 6.886], [11.868, 7.501, 5.703], [12.689, 8.404, 3.398], [0.348, 2.752, 13.926], [8.803, 6.568, 13.344], [11.574, 13.632, 11.004], [7.672, 2.714, 2.927], [13.171, 5.47, 11.319], [4.05, 8.285, 8.115], [4.809, 7.433, 11.623], [0.517, 11.084, 1.85], [0.138, 5.799, 4.597], [6.414, 8.71, 8.784], [8.474, 9.803, 5.923], [10.126, 12.844, 13.97], [5.047, 6.11, 2.061], [0.565, 5.704, 8.111], [1.078, 7.36, 6.333], [10.792, 13.174, 7.761], [9.955, 12.753, 3.964], [3.441, 13.262, 5.083], [3.966, 9.194, 1.21], [6.138, 7.272, 5.092], [2.363, 0.887, 11.608]], "S": [[8.032, 1.18, 11.517], [13.55, 10.495, 3.605], [0.209, 13.33, 1.614], [11.737, 13.99, 3.512], [8.81, 3.327, 4.816], [5.607, 14.05, 13.494], [3.103, 7.39, 2.349], [8.757, 13.225, 8.674], [5.896, 9.364, 10.864], [2.725, 11.027, 2.137], [8.09, 2.271, 8.029], [11.032, 1.246, 10.162], [8.956, 1.48, 1.517], [9.955, 12.296, 11.811], [12.279, 12.39, 9.232], [7.948, 4.635, 1.772], [4.175, 11.248, 5.858], [0.774, 6.14, 10.258], [11.588, 11.451, 0.671], [5.145, 2.183, 5.566], [5.992, 12.579, 10.476], [7.601, 10.419, 7.883], [5.515, 5.302, 4.217]], "Te": [[7.3, 10.477, 13.729], [2.091, 12.797, 10.943], [11.522, 0.955, 6.579], [9.19, 7.296, 5.78], [12.502, 8.203, 8.254], [3.287, 4.54, 12.451], [5.823, 5.235, 7.968], [14.19, 9.959, 14.05], [4.463, 1.946, 10.404], [7.813, 13.97, 4.88], [2.577, 4.059, 7.249], [12.5, 8.099, 11.776], [0.964, 1.683, 4.555], [6.803, 8.451, 2.695], [10.761, 7.864, 1.671], [2.321, 9.293, 13.173], [10.86, 11.196, 5.975], [2.174, 9.803, 9.092], [1.077, 5.269, 13.932], [13.57, 2.472, 1.84], [3.624, 3.612, 1.973], [0.896, 13.123, 5.328], [10.139, 4.254, 12.85], [9.806, 8.032, 11.316], [6.936, 5.749, 11.452], [0.381, 0.379, 8.595], [4.416, 13.922, 2.698], [11.409, 5.733, 9.065]]}}, "run_times": ["melt and quench on a learned NEP in LAMMPS, and an anneal on PET-MAD-S 1.6, 6 runs (96 to 104 atoms): 810 to 995 s each on 4 vCPUs (Intel Xeon).", "r²SCAN+rVV10 relaxation in VASP, 6 runs (96 to 104 atoms): 503 to 1,821 s each on 16 vCPUs (AMD EPYC, Intel Xeon).", "r²SCAN response to a field in VASP, 3 runs (96 to 104 atoms): 1,148 to 4,193 s each on 16 vCPUs (AMD EPYC, Intel Xeon).", "r²SCAN+rVV10 force constants in VASP, 2 runs (96 atoms): 374 to 531 s each on 16 vCPUs (AMD EPYC, Intel Xeon).", "r²SCAN+rVV10 elastic constants in VASP, 6 runs (96 to 104 atoms): 793 to 1,221 s each on 16 vCPUs (AMD EPYC, Intel Xeon).", "HSE06 levels in VASP, 4 runs (96 to 104 atoms): 132 to 267 s each on 16 vCPUs (AMD EPYC, Intel Xeon).", "r²SCAN optical spectrum in VASP, 4 runs (96 to 104 atoms): 428 to 819 s each on 16 vCPUs (AMD EPYC, Intel Xeon).", "r²SCAN response to a field in VASP, with no result: 9,980 s on 16 vCPUs (AMD EPYC)."]}